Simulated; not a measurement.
{"formula": "MgHfAu2", "space_group": "P4/mmm", "property": "plasma frequency and Fermi velocity", "method": {"name": "r²SCAN", "program": "The DFT code and BoltzTraP2 26.3.1", "known_error": "In our tests on 28 metals, its plasma frequencies missed the measured ones by 13% in the median and were mostly too high, most of all in the magnets Fe and FeSn, at 1.7 and 2.6 times the measured."}, "notes": ["BoltzTraP2 interpolated the bands from 252 irreducible k-points. The sums over the Fermi surface are at 300 K, without spin–orbit coupling. The plasma frequency is Drude's, unscreened. All electrons are taken to have one mean free path λ, which isn't calculated. Correlations that make electrons heavier are left out.", "These are the figures of the magnetic order that is given, and can change much with that order.", "The remaining notes are on the crystal's structure and ground state.", "r²SCAN can give a metal moments that are too large, or that the real one lacks, and can choose the wrong order."], "caution": "The crystal's structure or ground state is in some doubt; see the notes after the results.", "structure": {"cell": {"a": 3.206, "c": 7.169}, "sites": [["Mg", "1a", 0, 0, 0], ["Hf", "1b", 0, 0, 0.5], ["Au", "2h", 0.5, 0.5, 0.2423]], "relaxed_in": "r²SCAN", "starting_structure": "a calculated one from the Alexandria database"}, "values": {"plasma_frequency_eV": 6.5, "rms_fermi_velocity_1e5_m_per_s": 7.94, "resistivity_times_mean_free_path_1e-16_ohm_m2": 9.7, "lowest_plasma_frequency_eV": 6.03, "highest_plasma_frequency_eV": 6.72, "resistivity_times_mean_free_path_along_best_axis_1e-16_ohm_m2": 8.82, "resistivity_times_mean_free_path_along_worst_axis_1e-16_ohm_m2": 12.1, "spin_polarisation_of_current_percent": -2}, "ground_state": {"method": "r²SCAN", "program": "dft", "energy_above_hull_meV_per_atom": 52, "magnetic_order": "ferromagnetic", "kind_of_order_is_decided_in_this_method": false}, "notes_on_the_results": {"notes": ["The plasma frequency is 6.72 eV in the ab plane and 6.03 along c, with a root mean square of 6.50.", "The resistivity times λ is 8.82 × 10⁻¹⁶ Ω m² in the ab plane and 12.1 along c, with a harmonic mean of 9.70.", "The mean plasma frequency is 4.54 eV for the majority spin and 4.64 eV for the minority spin, which add in squares. In these sums the two spins have 0.29 and 0.18 states per eV and atom, with root-mean-square velocities of 7.10 and 9.12 × 10⁵ m/s. With one relaxation time, the current's spin polarisation is 2%, in favour of the minority spin.", "The remaining notes are on the crystal's structure and ground state.", "Another structure of this formula, one from the Materials Project in space group Fm-3m, lies 50 meV per atom below the crystal.", "The magnetic order is undecided, since the lowest states are too close to rank with confidence."]}, "run_times": {"this_property": ["r²SCAN single point with band energies, 3 runs (4 atoms, 3,600 k-points, spin-polarised): from 11 s (bands at 105 k-points) to 14 s (bands at 320 k-points) on 16 vCPUs (AMD EPYC), summing to 38 s.", "BoltzTraP2, band interpolation and Boltzmann transport, 2 runs (4 atoms): 12 s (8 bands, 105 irreducible k-points) and 17 s (7 bands, 252 irreducible k-points) on 4 vCPUs (AMD EPYC).", "Together these used 12 vCPU-minutes."]}}